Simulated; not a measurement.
{"formula": "Ba3Cu6Ga5", "space_group": "Immm", "property": "electric field gradients and quadrupole couplings", "method": {"name": "r²SCAN", "program": "dft", "known_error": "In our tests on 74 crystals, 83 quadrupole couplings of various elements lay typically 10% from the measured ones, and within 25% four times in five, though small ones can be far off."}, "notes": ["The gradients are for atoms at rest. Vzz is the tensor's principal value of largest size. A coupling is the size of eQVzz/h, for the isotope's tabulated quadrupole moment Q (Stone, IAEA, INDC(NDS)-0833, 2021). A site's number counts its element's sites in the structure's order."], "caution": "Some of these results are doubtful; see the notes after them.", "values": {"sites": {"Ba1": {"Vzz_1e21_V_per_m2": 13.4, "asymmetry": 0.77, "isotope": "137Ba", "quadrupole_coupling_size_MHz": 76.2, "highest_NQR_line_MHz": 41.7}, "Ba2": {"Vzz_1e21_V_per_m2": 12.2, "asymmetry": 0.63, "isotope": "137Ba", "quadrupole_coupling_size_MHz": 69.7, "highest_NQR_line_MHz": 37.1}, "Cu1": {"Vzz_1e21_V_per_m2": 4.39, "asymmetry": 0.36, "Vzz_axis": "along b", "isotope": "63Cu", "quadrupole_coupling_size_MHz": 23.3, "highest_NQR_line_MHz": 11.9}, "Cu2": {"Vzz_1e21_V_per_m2": 3.37, "asymmetry": 0.84, "Vzz_axis": "at 75° to its shortest bond (to Ga)", "isotope": "63Cu", "quadrupole_coupling_size_MHz": 17.9, "highest_NQR_line_MHz": 9.95}, "Ga1": {"Vzz_1e21_V_per_m2": 4.2, "asymmetry": 0.59, "isotope": "69Ga", "quadrupole_coupling_size_MHz": 17.4, "highest_NQR_line_MHz": 9.16}, "Ga2": {"Vzz_1e21_V_per_m2": 5.4, "asymmetry": 0.37, "isotope": "69Ga", "quadrupole_coupling_size_MHz": 22.3, "highest_NQR_line_MHz": 11.4}}}, "structure": {"cell": {"a": 4.199, "b": 11.153, "c": 12.291}, "sites": [["Ba", "2a", 0, 0, 0], ["Ba", "4i", 0, 0, 0.2786], ["Cu", "4h", 0, 0.1689, 0.5], ["Cu", "8l", 0, 0.3004, 0.1081], ["Ga", "2d", 0.5, 0, 0.5], ["Ga", "8l", 0, 0.2974, 0.3295]], "relaxed_in": "r²SCAN", "starting_structure": "a calculated one from the Alexandria database"}, "ground_state": {"method": "r²SCAN", "program": "dft", "energy_above_hull_meV_per_atom": 104, "magnetic_order": "none"}, "notes_on_the_results": {"notes": ["By Löwdin's projections, Cu1's d orbitals hold 9.73 electrons, and dxy + dx²−y² − (dxz + dyz)/2 − dz² is −0.02, with z along the axis of Vzz; Cu2's d orbitals hold 9.72 electrons, and dxy + dx²−y² − (dxz + dyz)/2 − dz² is −0.04, with z along the axis of Vzz. These counts move charge from anions to cations, so they compare only between sites with like neighbours, and to about 0.03 electron. A positive imbalance makes Vzz more positive, but uneven p orbitals, which aren't counted, often outweigh it.", "At Ba1, Ba2, Ga1 and Ga2, a coarser mesh of k-points may change the gradient by up to a quarter, or by 0.04 × 10²¹ V/m² where it is small.", "Where the asymmetry is near 1, Vzz's sign and axis say little."]}, "run_times": {"this_property": ["r²SCAN single point with electric field gradients, 2 runs (14 atoms): 29 s (288 k-points) and 50 s (648 k-points) on 16 vCPUs (Intel Xeon).", "r²SCAN single point (14 atoms, 288 k-points): 31 s on 16 vCPUs (Intel Xeon).", "Together these used 29 vCPU-minutes."]}}